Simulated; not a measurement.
{"formula": "CuGeO3", "space_group": "P2_1/c", "property": "altermagnetism and spin splitting", "method": {"name": "r²SCAN", "program": "dft", "known_error": "Its classing of a given order agreed with a second analysis for all 137 antiferromagnets in our tests, so it is as sure as the calculated order and structure."}, "notes": ["These values belong to the calculated collinear order, which may well not be the real one, and another order would have others.", "The remaining notes are on the crystal's structure and ground state.", "A real form can lie above another if it is made at high pressure or temperature. DFT can also misrank two forms, as r²SCAN puts rutile above anatase, and hcp Co above bcc.", "r²SCAN can choose the wrong magnetic order, or give one to a crystal that really has none."], "caution": "The crystal's structure or ground state is in some doubt; see the notes after the results.", "values": {"is_altermagnet": false, "largest_spin_moment_within_a_sphere_μB": 0.67, "best_other_order_less_best_altermagnet_meV_per_magnetic_atom": -0.8}, "structure": {"cell": {"a": 4.854, "b": 6.745, "c": 6.253, "beta": 93.64}, "sites": [["Cu", "2a", 0, 0, 0], ["Cu", "2c", 0, 0, 0.5], ["Ge", "4e", 0.4966, 0.2027, 0.2534], ["O", "4e", 0.1517, 0.1133, 0.2541], ["O", "4e", 0.3286, 0.697, 0.5004], ["O", "4e", 0.3421, 0.0449, 0.6837]], "relaxed_in": "r²SCAN", "starting_structure": "a calculated one from the Materials Project"}, "ground_state": {"method": "r²SCAN", "program": "dft", "energy_above_hull_meV_per_atom": 80, "magnetic_order": "antiferromagnetic", "kind_of_order_is_decided_in_this_method": false}, "notes_on_the_results": {"notes": ["In the calculated order, spins are opposed in all of the Cu1–Cu2 pairs at 3.13 Å and in all at 3.37 Å. An element's sites are numbered as they come in the structure. The real crystal's pattern can be another.", "It isn't an altermagnet, since a translation takes one spin's atoms to the other's, which makes the two spins' bands the same at every k-point. Of the orders that were searched, the best altermagnet lies 0.8 meV per Cu higher. That compares the best order of each sort on the structure and k-points of the search's rougher runs, and so leaves out what each gains by relaxing.", "The remaining notes are on the crystal's structure and ground state.", "Another structure of this formula, a measured one (COD 1539510) in space group Pmma, lies 44 meV per atom below the crystal.", "The magnetic order is undecided, since the lowest states are too close to rank with confidence.", "Without a U, the gap in r²SCAN of a compound with moments on an open d shell can be several times too narrow."]}}